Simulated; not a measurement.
{"formula": "LaFeGa2", "space_group": "Cmmm", "property": "relaxed structure and formation energy", "method": {"name": "r²SCAN", "program": "dft", "known_error": "On magnetic metals in our tests, it missed measured formation enthalpies by 0.08 eV per atom and volumes by 2% on average. Its competing phases and elements may have used any of our builds. Put on one zero, their energies agreed within 0.13 meV per atom in nine of ten, but about one magnetic run in fifty ended in another state."}, "notes": ["A learned potential took the relaxation's first steps, and DFT finished it. No distortion of lower symmetry was looked for, except any that an order of spins or orbitals brings, so the crystal may be unstable against one.", "The hull is built from a list of measured and predicted phases of these elements, in the same method. Most of those were relaxed by a learned potential and then loosely by DFT, which in a few left the potential's cell as it was.", "In our tests the cohesive energies of 22 transition metals missed by 0.4 eV per atom on average, and a compound carries its elements' errors in proportion.", "The states at the Fermi level are averaged over about 0.1 eV.", "A label such as Ga1 counts that element's sites, in the structure's order.", "The formation energy is relative to double hcp La, ferromagnetic bcc Fe and α-Ga.", "Our list of phases has no other structure of this formula, so none was compared.", "r²SCAN puts the magnetic metals Cr, Fe and Co too low in energy beside many of their compounds, so one that has been made can seem unstable, most of all where that element is among its competing phases. In our tests, the formation energies of CoSb, Co₂P, Zr₂Co, HfCo₂, FeGe, FeSi and Cr₃Si lay about 0.1 to 0.2 eV per atom above measured ones, but those of Pt's alloys with Cr or Fe (CrPt₃, FePt, FePt₃ and Fe₃Pt) lay about as far below.", "r²SCAN can give a metal moments that are too large, or that the real one lacks, and can choose the wrong order."], "structure": {"cell": {"a": 4.317, "b": 17.67, "c": 4.403}, "sites": [["La", "4i", 0, 0.3558, 0], ["Fe", "4j", 0, 0.0694, 0.5], ["Ga", "2a", 0, 0, 0], ["Ga", "2c", 0.5, 0, 0.5], ["Ga", "4j", 0, 0.2103, 0.5]], "relaxed_in": "r²SCAN", "before_relaxation": {"source": "a calculated one from the Open Quantum Materials Database", "space_group": "Cmmm", "cell": {"a": 4.276, "b": 17.741, "c": 4.302}, "sites": [["La", "4i", 0, 0.3587, 0], ["Fe", "4j", 0, 0.0692, 0.5], ["Ga", "2a", 0, 0, 0], ["Ga", "2c", 0.5, 0, 0.5], ["Ga", "4j", 0, 0.2093, 0.5]]}}, "values": {"formation_energy_eV_per_atom": -0.452, "energy_above_hull_meV_per_atom": 163, "cohesive_energy_eV_per_atom": 4.02, "band_gap_eV": 0.0, "states_at_fermi_level_per_eV_per_atom": 0.36, "unenhanced_sommerfeld_coefficient_mJ_per_K2_per_mol_of_atoms": 0.84, "density_g_per_cm3": 6.61, "volume_Å3_per_atom": 20.99, "magnetic_order": "antiferromagnetic", "kind_of_order_is_decided_in_this_method": true, "net_moment_μB_per_formula_unit": 0.0, "dimensions_of_bonding": 3, "is_polar": false, "nearest_neighbours_Å": {"Fe–Fe": 2.45, "Fe–Ga": 2.48, "La–Ga": 3.3}, "neighbours": {"La": "10 Ga at 3.30 to 3.39 Å and 4 Fe at 3.35 Å", "Fe": "1 Fe at 2.45 Å, 5 Ga (2 at 2.48, 1 at 2.49 and 2 at 2.52 Å) and 4 La at 3.35 Å", "Ga1": "4 Fe at 2.52 Å, 4 Ga at 3.08 Å and 4 La at 3.34 Å", "Ga2": "4 Fe at 2.48 Å, 4 Ga at 3.08 Å and 4 La at 3.37 Å", "Ga3": "1 Fe at 2.49 Å, 2 Ga at 2.57 Å and 6 La (4 at 3.30 and 2 at 3.39 Å)"}, "lowest_mixture_of_other_formulas": [{"formula": "LaGa2", "space_group": "P6/mmm", "share_of_atoms": 0.75, "formation_energy_eV_per_atom": -0.819, "structure_is_from": "the Materials Project"}, {"formula": "Fe", "share_of_atoms": 0.25}], "energy_above_that_mixture_meV_per_atom": 163}, "notes_on_the_results": {"notes": ["The relaxed crystal is itself among the listed phases, one built by analogy with a form of LaNiGa₂."]}, "run_times": {"relaxation_and_ground_state": ["The learned potential PET-OMat, first guess at the structure, which DFT may not use (8 atoms): 11 s on 4 vCPUs (Intel Xeon).", "r²SCAN single point, 7 runs (8 atoms): from 12 s (270 k-points, light settings) to 34 s (270 k-points, spin-polarised, light settings) on 4 vCPUs (Intel Xeon), summing to 2.6 min.", "r²SCAN single point, 14 runs (spin-polarised): from 12 s (16 atoms, 135 k-points, light settings) to 52 s (16 atoms, 288 k-points) on 16 vCPUs (Intel Xeon), summing to 5.7 min.", "r²SCAN relaxation, 4 runs (spin-polarised): from 22 s (8 atoms, 280 k-points, 6 steps) to 42 s (16 atoms, 147 k-points, 5 steps) on 16 vCPUs, summing to 2.1 min.", "r²SCAN single point with band energies (16 atoms, 288 k-points, bands at 205 k-points, spin-polarised): 1.8 min on 16 vCPUs (Intel Xeon).", "Together these used 2.7 vCPU-hours."]}}